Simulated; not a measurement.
{"formula": "Ca2TeO5", "space_group": "C2/c", "property": "band gap under pressure", "method": {"name": "r²SCAN, from cells of slightly less and more volume with the shape and atoms relaxed, at 0 K", "program": "dft", "known_error": "In our tests of r²SCAN on nine mostly stiff crystals without moments, the gap's dE/d ln V was on average 1.0 eV from the measured one and its dE/dP 7 meV per GPa, though a soft crystal's error per GPa can be many times that."}, "notes": ["The slopes leave out spin–orbit coupling, which can change them.", "The remaining notes are on the crystal's structure and ground state.", "The gap in r²SCAN is typically 20 to 30% too narrow, by our tests."], "structure": {"cell": {"a": 12.021, "b": 5.632, "c": 7.229, "beta": 123.25}, "sites": [["Ca", "8f", 0.1566, 0.48, 0.4923], ["Te", "4a", 0, 0, 0], ["O", "4e", 0, 0.84, 0.25], ["O", "8f", 0.0559, 0.3009, 0.1358], ["O", "8f", 0.1813, 0.0907, 0.6264]], "relaxed_in": "r²SCAN", "starting_structure": "a calculated one from the Open Quantum Materials Database"}, "values": {"gap_slope_with_pressure_meV_per_GPa": 42.4, "gap_slope_with_log_volume_eV": -4.62, "least_direct_gap_slope_with_log_volume_eV": -4.44, "hydrostatic_bulk_modulus_GPa": 109}, "ground_state": {"method": "r²SCAN", "program": "dft", "energy_above_hull_meV_per_atom": 40, "band_gap_eV": 3.38, "band_gap_with_spin_orbit_eV": 3.39, "magnetic_order": "none"}, "notes_on_the_results": {"notes": ["With 2% less and more volume (steps of 0.02 in ln V), and the shape and atoms relaxed, the pressure changes by +2.30 and −2.07 GPa, which is a bulk modulus of 109 GPa. Each 1% of volume changes a by 0.31%, b by 0.43% and c by 0.26%, and the angles too.", "The r²SCAN gap changes by +95 meV when squeezed and by −90 meV when stretched, so dE/d ln V is −4.62 eV and dE/dP is 42.4 meV per GPa.", "The least direct gap changes by +91 meV when squeezed and by −87 meV when stretched, so its dE/d ln V is −4.44 eV and its dE/dP is 40.7 meV per GPa.", "The remaining notes are on the crystal's structure and ground state.", "Another structure of this formula, one built by analogy with a form of Ca₂UO₅, in space group P2_1/c, lies 38 meV per atom below the crystal."]}, "run_times": {"this_property": ["r²SCAN relaxation in a fixed cell, 9 runs (16 atoms, 192 k-points): from 8 s (1 step) to 25 s (3 steps) on 16 vCPUs, summing to 1.7 min.", "r²SCAN single point with band energies (16 atoms, 48 k-points, bands at 46 k-points): 10 s on 4 vCPUs (AMD EPYC).", "r²SCAN single point with band energies, 2 runs (16 atoms, 48 k-points, bands at 59 k-points): 6 to 7 s each on 16 vCPUs (AMD EPYC).", "Together these used 31 vCPU-minutes."]}}